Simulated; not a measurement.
{"formula": "Cs2Sn2As2Se", "space_group": "C2/m", "property": "band gap", "method": {"name": "HSE06, without phonons or spin–orbit coupling, but for the values that name the coupling", "program": "dft", "known_error": "In our tests HSE06 closed several narrow gaps, of up to 0.3 eV, and an optical one of 0.75 eV. A zero can also be false where the real crystal has a lower symmetry."}, "notes": ["The calculation keeps the crystal's symmetry, so it could miss a gap that needs orbitals or charges to order, or atoms to pair."], "structure": {"cell": {"a": 15.383, "b": 4.529, "c": 8.881, "beta": 124.38}, "sites": [["Cs", "4i", 0.4322, 0, 0.6487], ["Sn", "4i", 0.201, 0, 0.0856], ["As", "4i", 0.1768, 0, 0.7595], ["Se", "2a", 0, 0, 0]], "relaxed_in": "r²SCAN+rVV10", "starting_structure": "a calculated one from the Alexandria database"}, "values": {"band_gap_eV": 0.0, "band_gap_with_spin_orbit_eV": 0.0}, "ground_state": {"method": "r²SCAN+rVV10", "program": "dft", "energy_above_hull_meV_per_atom": 112, "band_gap_eV": 0.0, "band_gap_with_spin_orbit_eV": 0.0, "magnetic_order": "none"}, "notes_on_the_results": {"notes": ["When HSE06 is made self-consistent with spin–orbit coupling, there is still no gap."]}, "run_times": {"this_property": ["HSE06 single point with band energies (7 atoms, 72 k-points, bands at 6 k-points): 25 s on 16 vCPUs (Intel Xeon).", "r²SCAN+SOC single point with band energies (7 atoms, 135 k-points, with a search for the band edges over many further k-points): 18 s on 16 vCPUs (Intel Xeon).", "HSE06+SOC single point with band energies (7 atoms, 72 k-points, bands at 4 k-points): 2.8 min on 32 vCPUs (Intel Xeon).", "r²SCAN single point (7 atoms, 45 k-points): 9 s on 4 vCPUs (Intel Xeon).", "r²SCAN single point (7 atoms, 384 k-points): 10 s on 16 vCPUs (Intel Xeon).", "r²SCAN single point with band energies (7 atoms, 189 k-points, bands at 254 k-points): 20 s on 16 vCPUs (Intel Xeon).", "Together these used 1.8 vCPU-hours."]}}